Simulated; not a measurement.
{"formula": "ZnNiCoO(PO4)2", "space_group": "Pnma", "property": "effective masses", "method": {"name": "r²SCAN+U without spin–orbit coupling or phonons, as the bare bands' conductivity masses, averaged over each edge's carriers at 300 K", "program": "The DFT code and BoltzTraP2 26.3.1"}, "notes": ["A carrier's mass is the harmonic mean over directions.", "The distance to the next band is the least at one k-point, among the states within 0.1 eV of the edge.", "A density-of-states mass is that of one band with both spins which would hold as many carriers.", "The moments are held in their order, which a real crystal may have lost at 300 K. Another order, even of nearly the same energy, can halve or double a heavy mass.", "These masses can depend strongly on the U, and with the same U two codes differed by a quarter in one of our tests. Real carriers in such a crystal may hop as small polarons, which are left out.", "Coordinates of k are in the reciprocal axes of the conventional cell.", "The remaining notes are on the crystal's structure and ground state.", "In our tests on oxides, the gap in r²SCAN with a U missed measured ones by 0.5 eV on average, and was about as often too wide as too narrow.", "r²SCAN+U can choose the wrong magnetic order, or give one to a crystal that really has none."], "caution": "Some of these results are doubtful; see the notes after them.", "values": {"electron_mass_mₑ": 2.1, "electron_masses_by_direction_mₑ": {"along b": 0.72, "along a": 34, "along c": 37}, "electron_density_of_states_mass_mₑ": 4.6, "effective_density_of_conduction_states_at_300_K_per_cm3": 2.5e+20, "conduction_bottom_at": "near k = (0, 0, 0.4)", "distance_to_the_next_conduction_band_of_its_spin_eV": 0.0, "distance_to_the_conduction_bottom_of_the_other_spin_eV": 0.69, "hole_mass_mₑ": 4.4, "hole_masses_by_direction_mₑ": {"along b": 2.0, "along a": 9.2, "along c": 12}, "hole_density_of_states_mass_mₑ": 3.9, "effective_density_of_valence_states_at_300_K_per_cm3": 1.9e+20, "valence_top_at": "zone-boundary point k = (0.5, 0, 0.5)", "distance_to_the_next_valence_band_of_its_spin_eV": 0.0, "distance_to_the_valence_top_of_the_other_spin_eV": 0.23}, "structure": {"cell": {"a": 13.847, "b": 6.129, "c": 7.425}, "sites": [["Zn", "4c", 0.2268, 0.25, 0.0697], ["Ni", "4a", 0, 0, 0], ["Co", "4c", 0.1172, 0.25, 0.6571], ["P", "4c", 0.3028, 0.25, 0.6233], ["P", "4c", 0.4342, 0.25, 0.1492], ["O", "4c", 0.0041, 0.25, 0.5029], ["O", "4c", 0.054, 0.25, 0.8516], ["O", "4c", 0.2173, 0.25, 0.4852], ["O", "4c", 0.2504, 0.25, 0.8061], ["O", "4c", 0.4858, 0.25, 0.332], ["O", "8d", 0.1403, 0.5615, 0.6438], ["O", "8d", 0.1403, 0.5363, 0.0972]], "relaxed_in": "r²SCAN+U (U = 2.4 eV on Ni and 2.3 eV on Co)", "starting_structure": "a calculated one from the Materials Project"}, "ground_state": {"method": "r²SCAN+U", "program": "dft", "energy_above_hull_meV_per_atom": 104, "magnetic_order": "ferrimagnetic", "kind_of_order_is_decided_in_this_method": false}, "notes_on_the_results": {"notes": ["Two bands of one spin meet at the valence top, to within 5 meV.", "HSE06 puts the conduction bottom near k = (0, 0, 0.33), so the electrons' masses may differ from these.", "HSE06 puts the valence top at Γ, so the holes' masses may differ from these.", "The gap of these bands, 0.57 eV, is well under HSE06's, 1.54, but HSE06 can overstate the gaps of such compounds, so either may be the nearer.", "The real crystal may be a metal, without these band edges.", "The remaining notes are on the crystal's structure and ground state.", "Started from a learned potential's guess instead, DFT relaxes the crystal into another form, with space group Pnma and 10.79 Å³ per atom, which is 10 meV per atom lower, and which the energy above the hull doesn't count.", "The magnetic order is undecided, since the lowest states are too close to rank with confidence.", "The gap depends on the order: in r²SCAN+U and on the same k-points, another state, with opposed spins and no net moment, has a gap that is 0.09 eV wider."], "on_the_method": {"known_error": "We have no test on magnets or on bands as narrow as its holes', whose masses depend strongly on the functional and the U, and whose real carriers often hop as small polarons."}}, "run_times": {"this_property": ["r²SCAN+U single point with band energies, 9 runs (56 atoms, 64 k-points, spin-polarised): from 46 s (bands at 24 k-points) to 6.1 min (bands at 160 k-points) on 16 vCPUs, summing to 32 min.", "BoltzTraP2, band interpolation and Boltzmann transport (56 atoms, 22 bands, 369 irreducible k-points): 4 s on 4 vCPUs (AMD EPYC).", "Together these used 8.5 vCPU-hours."]}}